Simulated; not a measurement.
{"formula": "Cs2PbI3Cl", "space_group": "Immm", "property": "refractive index and optical absorption", "method": {"name": "r²SCAN+rVV10 by independent particles, moved to HSE06's gap, without excitons, local fields, phonons or spin–orbit coupling", "program": "dft", "known_error": "In our tests on 54 crystals with direct gaps over 1.2 eV, it missed the refractive index measured below the gap by 3% on average, while Abbe numbers were about a quarter too high, and absorption near the edge was often only half the measured."}, "notes": ["If p, d or f levels of Pb and I form a band edge, spin–orbit coupling mixes them, which can shrink the spread between polarisations.", "The onsets share the error of HSE06's gap. In our tests on ten halides of Tl or Pb, HSE06 without spin–orbit coupling missed the measured gap by 0.3 eV on average, either way.", "If this is a halide perovskite, its gap with the coupling is far too narrow: in our tests by 0.5 eV with germanium, and in static cubic cells by 1.1 to 2.1 with tin and 1.5 with lead.", "Coordinates of k are in the reciprocal axes of the conventional cell.", "The remaining notes are on the crystal's structure and ground state.", "Without spin–orbit coupling, the gap in r²SCAN+rVV10 of a halide of Tl or Pb is typically about 10% too narrow.", "With spin–orbit coupling a gap in r²SCAN+rVV10 is usually too narrow, so it needn't be nearer the real one than the gap without."], "caution": "Some of these results are doubtful; see the notes after them.", "values": {"refractive_index_at_long_wavelengths": 1.99, "electronic_permittivity": 3.98, "refractive_index_at_589_nm": 2.15, "refractive_index_at_589_nm_by_polarisation": {"along a": 1.97, "along b": 2.38, "along c": 2.09}, "birefringence_at_long_wavelengths": 0.221, "birefringence_at_589_nm": 0.411, "abbe_number": null, "onset_of_direct_absorption_at_1_per_μm_eV": 2.51, "onset_above_band_gap_eV": 0.0, "onset_of_direct_absorption_at_10_per_μm_eV": 3.14, "direct_absorption_at_589_nm_per_μm": 0, "efficiency_of_an_ideal_solar_cell_0.5_μm_thick_by_direct_absorption_percent": 12.3}, "structure": {"cell": {"a": 5.626, "b": 6.191, "c": 19.344}, "sites": [["Cs", "4i", 0, 0, 0.3616], ["Pb", "2a", 0, 0, 0], ["I", "2d", 0.5, 0, 0.5], ["I", "4i", 0, 0, 0.1662], ["Cl", "2b", 0, 0.5, 0.5]], "relaxed_in": "r²SCAN+rVV10", "starting_structure": "a calculated one from the Alexandria database"}, "ground_state": {"method": "r²SCAN+rVV10", "program": "dft", "energy_above_hull_meV_per_atom": 40, "magnetic_order": "none"}, "notes_on_the_results": {"notes": ["Every transition is moved up by 0.29 eV, which makes the least direct gap 2.51 eV, as in HSE06. That is also its band gap.", "The transition across r²SCAN+rVV10's least direct gap, at the zone-boundary point k = (0.5, 0.5, 0), is allowed: its Kane energy 2|p|²/m is 5.52 eV, as a mean over polarisations (0.05 along a, 17 along b and 0.00 along c).", "Some polarisation reaches 1 per μm at 2.51 eV, and at 3.48 eV all of them do, a spread of 0.97 eV. By axis, it is first reached at 2.88 eV along a, 2.51 eV along b and 3.48 eV along c.", "Up to 10 eV, the mean ε₂, smoothed by 0.1 eV, has peaks of 1.9 at 3.4 eV, 5.5 at 5.0 eV and 3.9 at 6.7 eV.", "The mean index rises by 0.2903 from 656 to 486 nm, for an Abbe number of 4.0, which doesn't count, since the crystal absorbs at or near those wavelengths.", "Sunlight (AM1.5G) offers 6.1 mA/cm² above the band gap of 2.51 eV, of which a film 500 nm thick on a mirror, with no reflection at its front, absorbs 6.1. With only the radiative loss of a perfect absorber with that gap, a film's efficiency would be 12.3%.", "Spin–orbit coupling, which is left out, narrows the least direct gap by 0.77 eV, and may move the onsets by as much. The absorption at 589 nm could then be much stronger. A solar cell's efficiency could be far from this one."]}, "run_times": {"this_property": ["HSE06 single point with band energies (7 atoms, 32 k-points, bands at 2 k-points): 18 s on 16 vCPUs (Intel Xeon).", "r²SCAN+rVV10 single point with independent-particle optics (7 atoms, 64 k-points, 101 bands, k·p interpolation between the k-points): 66 s on 4 vCPUs (Intel Xeon).", "r²SCAN+rVV10 single point with independent-particle optics (7 atoms, 64 k-points, 1 k-point for the optics, 18 empty bands): 54 s on 4 vCPUs (Intel Xeon).", "Together these used 13 vCPU-minutes."]}}